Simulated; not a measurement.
{"formula": "Cr3SiB4", "space_group": "Pmmm", "property": "magnetic ground state among collinear orders", "method": {"name": "r²SCAN", "program": "dft", "known_error": "On metals of V to Ni other than oxides and halides in our tests, it told rightly whether a magnet has a net moment or is an antiferromagnet in 82 of 96, made strong magnets' net moments 14% too large on average, and gave moments to 13 of 22 that have no magnetic order. Its competing phases and elements may have used one too. Put on one zero, their energies agreed within 0.13 meV per atom in nine of ten, but about one magnetic run in fifty ended in another state."}, "notes": ["The moments are spins alone, and a site's is that within a sphere whose radius is about 0.4 of its atom's shortest bond.", "A label such as Cr1 counts that element's sites, in the structure's order.", "r²SCAN puts the magnetic metals Cr, Fe and Co too low in energy beside many of their compounds, so one that has been made can seem unstable, most of all where that element is among its competing phases.", "Plain r²SCAN's moments in the antiferromagnetic metals that we tested were about right where the measured ones are large, but 1 to 2 μB too high where those are about 2 μB or less. Plain r²SCAN also gives moments, small or large, to many metals that have no magnetic order."], "caution": "Some of these results are doubtful; see the notes after them.", "structure": {"cell": {"a": 2.947, "b": 2.927, "c": 7.747}, "sites": [["Cr", "1a", 0, 0, 0], ["Cr", "2r", 0, 0.5, 0.3144], ["Si", "1d", 0.5, 0, 0.5], ["B", "2s", 0.5, 0, 0.2287], ["B", "2t", 0.5, 0.5, 0.1111]], "relaxed_in": "r²SCAN", "starting_structure": "a calculated one from the Open Quantum Materials Database"}, "values": {"magnetic_order": "antiferromagnetic", "kind_of_order_is_decided_in_this_method": true, "net_moment_μB_per_formula_unit": 0.0, "site_moments_μB": {"Cr1": [1.62, -1.62]}, "list_of_orders": [{"order": "the ground state's order (spins opposed in half of the Cr1–Cr1 pairs at 2.94 Å and none at 7.72 Å)", "energy_meV_per_magnetic_atom": -40}, {"order": "spins opposed in half of the Cr1–Cr1 pairs at 2.94 Å and all at 7.72 Å", "energy_meV_per_magnetic_atom": -37}, {"order": "parallel spins", "energy_meV_per_magnetic_atom": 0}, {"order": "spins opposed in none of the Cr1–Cr1 pairs at 2.94 Å and all at 7.72 Å", "energy_meV_per_magnetic_atom": 20}, {"order": "spins opposed in all of the Cr1–Cr1 pairs at 2.94 Å and all at 7.72 Å (1.1 μB on Cr)", "energy_meV_per_magnetic_atom": 76}]}, "ground_state": {"method": "r²SCAN", "program": "dft", "energy_above_hull_meV_per_atom": 36}, "notes_on_the_results": {"notes": ["By their coarse meshes of k-points, the list's energies can be several meV off.", "Spins are opposed in all of the Cr1–Cr1 pairs at 2.93 Å and in none at 2.95 Å. The spins form alternating (010) layers, 2.9 Å apart.", "This is the lowest state found from 22 collinear starts. The list's distances and energies, per magnetic atom, are from rougher runs with fewer k-points, on the structure relaxed from parallel spins. With the two compared states relaxed and with the full k-points, this state lies 45 meV per magnetic atom below parallel spins. The list leaves out further states, from +29 up. The atoms that count as magnetic here are 1/3 of the Cr."]}}